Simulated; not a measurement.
{"formula": "La11Fe4Ge6", "space_group": "C2/m", "property": "orbital make-up of the electronic states", "method": {"name": "r²SCAN, with Löwdin's projections of the states", "program": "our DFT code", "known_error": "In our tests on 61 crystals, our DFT code and VASP agreed within 0.05 eV on a centre and 1 point on a share nine times in ten, but another choice of orbitals often changes a share by 10 to 60% of itself, and typically moves a centre by 0.1 eV, or by 0.3 for an early metal's d and 0.7 for a metal's p."}, "notes": ["Our DFT code projects the states on free atoms' orbitals, made orthogonal by Löwdin's method, and our own script averages over energy, so counts and shares are approximate.", "A shell's centre is the mean energy of the middle 80% of its filled states, over all its element's atoms, and its marks are the means around their 10% and 90% points. Its count includes its share of the bonds, so a formally empty shell has one too.", "Energies are from the Fermi level, and states are counted down to −12 eV, or −17 for La 5d, Ge 4s and Ge 4p. A shell may have gaps between its marks, so its centre is a mean and needn't be a level. Weight in a distant band can pull a mark far out, and the centre too.", "Densities of states are of both spins, and are converged to about 5%, except beside narrow peaks and in dips. Those at the Fermi level are averaged over about 0.1 eV, so beside a steep edge they take in its tail.", "The rest of the states lies in shells that aren't named, such as most elements' outer s, or in no orbital, as between the atoms. Most metals' empty p shells aren't projected on, so their neighbours' counts and shares take in part of that weight.", "The d shell of La is wide enough to take in part of the neighbours' states, so its weight in the filled states and at the Fermi level can be too high.", "The f shell of La is empty in the free atom, so its count is mixed in from other states, and its weight in the filled states and at the Fermi level depends much on the projection.", "The remaining notes are on the crystal's structure and ground state.", "r²SCAN puts the magnetic metals Cr, Fe and Co too low in energy beside many of their compounds, so one that has been made can seem unstable, most of all where that element is among its competing phases.", "r²SCAN can give a metal moments that are too large, or that the real one lacks, and can choose the wrong order."], "structure": {"cell": {"a": 18.674, "b": 4.41, "c": 14.311, "beta": 105.45}, "sites": [["La", "2a", 0, 0, 0], ["La", "4i", 0.0964, 0, 0.2832], ["La", "4i", 0.1379, 0, 0.8468], ["La", "4i", 0.2195, 0, 0.603], ["La", "4i", 0.3414, 0, 0.8971], ["La", "4i", 0.4504, 0, 0.37], ["Fe", "4i", 0.0579, 0, 0.4781], ["Fe", "4i", 0.2476, 0, 0.041], ["Ge", "4i", 0.2646, 0, 0.2314], ["Ge", "4i", 0.3735, 0, 0.5454], ["Ge", "4i", 0.4885, 0, 0.1505]], "relaxed_in": "r²SCAN", "starting_structure": "a guess, made by putting other elements into another crystal's structure, and relaxing or resizing it with learned potentials"}, "values": {"filled_shells": {"La 5d": {"electrons_per_atom": 2.2, "centre_eV": -1.62, "lower_mark_eV": -5.4, "upper_mark_eV": -0.4}, "La 4f": {"electrons_per_atom": 0.2, "centre_eV": -1.15, "lower_mark_eV": -3.6, "upper_mark_eV": -0.3}, "Fe 3d": {"electrons_per_atom": 6.6, "centre_eV": -2.58, "lower_mark_eV": -3.8, "upper_mark_eV": -0.6}, "Ge 4s": {"electrons_per_atom": 1.4, "centre_eV": -7.9, "lower_mark_eV": -8.3, "upper_mark_eV": -6.5}, "Ge 4p": {"electrons_per_atom": 3.1, "centre_eV": -1.65, "lower_mark_eV": -3.1, "upper_mark_eV": -0.6}}, "states_at_the_fermi_level_per_eV_per_atom": 0.43, "mean_states_per_eV_per_atom_in_ranges_from_the_fermi_level": {"−1.5 to 0 eV": 1.02, "−0.3 to 0 eV": 0.61, "0 to 0.3 eV": 0.61, "0 to 1.5 eV": 1.02}, "shares_at_the_fermi_level_percent": {"La 5d": 53, "Fe 3d": 20, "Ge 4p": 10, "La 4f": 6, "the rest": 10}, "states_at_the_fermi_level_per_eV_per_atom_of_its_element": {"La 5d": 0.44, "La 4f": 0.048, "Fe 3d": 0.46, "Ge 4s": 0.006, "Ge 4p": 0.15}}, "ground_state": {"method": "r²SCAN", "program": "our DFT code", "energy_above_hull_meV_per_atom": 85, "magnetic_order": "ferrimagnetic"}, "notes_on_the_results": {"notes": ["Within 1.5 eV of the Fermi level the density of states, per eV and atom and averaged over about 0.1 eV, is highest (1.30) at −1.35 eV. It stays above half of that from −2.43 to −0.18 eV, which reaches beyond those 1.5 eV. Within 1.5 eV of the Fermi level it is lowest (0.43) at the Fermi level."]}, "run_times": {"this_property": ["Our DFT code, r²SCAN single point with density of states (21 atoms, 192 k-points, 1,125-point k-mesh for the density of states, spin-polarised): 5.8 min on 16 vCPUs (AMD EPYC)."]}}